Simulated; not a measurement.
{"formula": "GeTe", "space_group": "R3m", "property": "pair of antisites", "of": {"defect": "Ge and Te on each other's sites", "charge": 0}, "method": {"name": "r²SCAN+rVV10 supercell, relaxed in a fixed cell", "program": "dft", "known_error": "It wasn't checked against measurement; in seven tests a larger cell changed it by up to 0.34 eV, and may change it by more where the two atoms aren't neighbours or leave their sites."}, "notes": ["Two nearby atoms of unlike elements, from among Ge and Te, were exchanged in a supercell of 64 atoms that repeats every 12.0 Å, and all atoms were relaxed in the fixed cell.", "Only the neutral defect was calculated, though in a crystal with a gap a charged one may cost less.", "The values leave out spin–orbit coupling.", "The remaining notes are on the crystal's structure and ground state.", "A real form can lie above another if it is made at high pressure or temperature. DFT can also misrank two forms, as r²SCAN puts rutile above anatase, and hcp Co above bcc.", "Without spin–orbit coupling, a narrow gap in r²SCAN+rVV10 of a compound of Sb, Te, Hg or Tl can be too wide as well as too narrow."], "caution": "The crystal's structure or ground state is in some doubt; see the notes after the results.", "structure": {"cell": {"a": 4.172, "c": 10.811}, "sites": [["Ge", "3a", 0, 0, 0], ["Te", "3a", 0, 0, 0.4677]], "relaxed_in": "r²SCAN+rVV10", "starting_structure": "a calculated one from the Materials Project"}, "values": {"energy_to_exchange_two_nearby_atoms_eV": 1.26}, "ground_state": {"method": "r²SCAN+rVV10", "program": "dft", "energy_above_hull_meV_per_atom": 24, "magnetic_order": "none"}, "notes_on_the_results": {"notes": ["The cheapest pair is Ge–Te (2.81 Å), whose exchange takes 1.26 eV.", "The mean distance to the atoms that were nearest to each site goes from 2.81 to 2.94 Å with Te on Ge's site and from 2.81 to 2.66 Å with Ge on Te's site.", "The crystal's gap in r²SCAN+rVV10 is 0.51 eV, and the swap leaves no level deep in it, and no free electrons or holes.", "A learned potential (PET-OMat) gave DFT its first guesses, and found no other low minimum by pushing the atoms around this pair, leaving aside any in which it goes back. Also relaxed: Ge–Te (3.23 Å), 0.42 eV higher.", "The remaining notes are on the crystal's structure and ground state.", "The crystal lies 24 meV per atom above another structure of this formula, one from Alexandria in space group R-3m, whose strongest bonds, judged by their lengths, form layers."]}, "run_times": {"this_property": ["The learned potential PET-OMat, relaxations of a supercell with an antisite pair (64 atoms, 2 defect positions): 32 s on 16 vCPUs (Intel Xeon).", "r²SCAN+rVV10 relaxation in a fixed cell, 3 runs (64 atoms, 2×2×2 k-mesh): from 2.9 min (4 steps) to 12 min (6 steps) on 16 vCPUs, summing to 18 min.", "r²SCAN+rVV10 single point, 5 runs (64 atoms): from 3.2 min to 7.9 min (both of those: 2×2×2 k-mesh, spin-polarised) on 16 vCPUs (AMD EPYC), summing to 27 min.", "r²SCAN+rVV10 single point, 2 runs (2 atoms): 2 s (256 k-points) and 3 s (864 k-points) on 4 vCPUs (AMD EPYC).", "Together these used 12 vCPU-hours.", "Its runs, timed or not, include those on the perfect crystal."]}}